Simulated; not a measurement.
{"formula": "La2MnAlO6", "space_group": "P4/mmm", "property": "phonon spectrum", "method": {"name": "harmonic phonons by finite displacements in r²SCAN+U", "program": "Our DFT code for the forces and phonopy 4.13 for the interpolation, with our own scripts for the force constants and sums", "known_error": "In our tests of r²SCAN, 11 of 136 crystals with a measured structure had an imaginary mode, and in 7 crystals whose lowest mode was at 20i to 73i cm⁻¹, VASP's lay within 9 cm⁻¹ of it."}, "notes": ["The force constants are from frozen waves at 6 distinct wavevectors, on a superlattice that is at least 7 Å across.", "The electrons are smeared by 0.15 eV, which weakens any anomaly that comes from the Fermi surface.", "The zone's boundary is listed only where a wave doubles the cell.", "r²SCAN can invent an imaginary mode in a magnetic metal: in our test it gave a stable ferromagnet (hcp Co) a large one, in two programs.", "The k-points can move a metal's low modes far: in our tests a denser mesh raised one by half in one metal, and made a large imaginary one real in another.", "The dispersion's lines are in the reciprocal axes of the conventional cell, and run from Γ up to the wave that doubles the primitive cell. A point with * is interpolated, which is least sure for the lowest branches, and can make a real mode imaginary. On a superlattice under 10 Å across, a low mode with * can be off by half or more, as one was in our test of HfVGe.", "A negative frequency is an imaginary one.", "The remaining notes are on the crystal's structure and ground state.", "r²SCAN+U can choose the wrong magnetic order, or give one to a crystal that really has none."], "caution": "Some of these results are doubtful; see the notes after them.", "values": {"has_imaginary_modes": null, "most_imaginary_frequency_cm-1": null, "most_imaginary_at": null, "highest_frequency_cm-1": null, "optical_frequencies_at_gamma_cm-1": null, "frequencies_at_zone_boundary_cm-1": null, "dispersion_cm-1": null, "density_of_states": null, "mean_frequency_cm-1": null, "zero_point_energy_meV_per_atom": null, "vibrational_entropy_J_per_K_mol_atoms": null, "isochoric_heat_capacity_J_per_K_mol_atoms": null}, "structure": {"cell": {"a": 3.844, "c": 7.72}, "sites": [["La", "2g", 0, 0, 0.2537], ["Mn", "1c", 0.5, 0.5, 0], ["Al", "1d", 0.5, 0.5, 0.5], ["O", "2e", 0, 0.5, 0.5], ["O", "2f", 0, 0.5, 0], ["O", "2h", 0.5, 0.5, 0.2598]], "relaxed_in": "r²SCAN+U (U = 1.7 eV on Mn)", "starting_structure": "a calculated one from the Alexandria database"}, "ground_state": {"method": "r²SCAN+U", "program": "our DFT code", "energy_above_hull_meV_per_atom": 46, "magnetic_order": "antiferromagnetic", "kind_of_order_is_decided_in_this_method": false}, "notes_on_the_results": {"notes": ["The imaginary modes weren't calculated again with more k-points, although too few can make one where the bands are steep.", "There are imaginary modes at 4 of the 6 wavevectors that were calculated. The lowest calculated mode is 979i cm⁻¹ at M. It has 100% of its kinetic energy on O, and moves the atoms mostly perpendicular to c. O moves furthest. So the crystal, as calculated, would distort at 0 K. But the noise in the force constants is put at 0.26 eV/Å², far above the usual. With a Hubbard U that can mean that the slightest shifts rearrange the electrons, so that the forces aren't proportional to them. The size of that frequency then means little.", "The sums over the modes don't count as values, since they need every mode to be real. With every imaginary mode, which is 5.8% of all, taken as a real one of the same size, the sums over the zone give a mean frequency of 323 cm⁻¹, a zero-point energy of 60.1 meV per atom, and at 298 K an entropy of 22.7 and a heat capacity of 19.8 J/(K·mol of atoms).", "With a Hubbard U, so large an imaginary mode, beside unusually noisy force constants, probably means that the electrons' calculated state is itself unstable, or nearly so, to an order of charges or orbitals that its cell or symmetry leaves out. It then doesn't show that the real crystal distorts. So none of its frequencies counts as a value.", "It's calculated as a metal, without LO–TO splitting, so if the real crystal has a gap, the top of each band of modes may be too low.", "The forces are those of its calculated antiferromagnetic order at 0 K.", "The remaining notes are on the crystal's structure and ground state.", "The magnetic order is undecided, since the lowest states are too close to rank with confidence.", "The Mn ions lie on a symmetry axis and, by a rough count from the net moment, may have their d level partly filled, and no run started from a Jahn–Teller distortion that alternates from ion to ion. So r²SCAN+U could have missed a gap that needs such a distortion, or an order of the orbitals or charges.", "The crystal comes out as a metal with its U, which suits insulators: a U favours moments, and an order of charges or orbitals that would open a gap can be missed."]}, "run_times": {"this_property": ["Our DFT code, r²SCAN+U single point, 34 runs (spin-polarised): from 22 s (20 atoms, 256 k-points) to 3.2 min (40 atoms, 128 k-points) on 16 vCPUs, summing to 40 min.", "phonopy, phonon spectrum and thermal properties from given force constants (10 atoms): 2 s on 4 vCPUs (AMD EPYC).", "phonopy, phonon density of states from given force constants (10 atoms): 2 s on 4 vCPUs (AMD EPYC).", "phonopy, phonon dispersion from given force constants (10 atoms): 2 s on 4 vCPUs (AMD EPYC).", "Together these used 11 vCPU-hours."]}}